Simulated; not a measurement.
{"formula": "Hf0.259Ti0.741Se2", "space_group": "P-3m1", "property": "random alloy", "of": {"alloy": "Hf1-xTixSe2", "x": 0.741}, "method": {"name": "r²SCAN+rVV10 on a special quasirandom cell of 81 atoms, at 0 K and without the entropy of mixing; the gap is HSE06's without spin–orbit coupling, self-consistent on one k-point, plus what a dense mesh adds in the end members, and with degenerate band edges averaged", "program": "The DFT code, and icet 4.0 for the arrangement"}, "notes": ["Those differ slightly, which adds to the error of any difference between the runs, and can by itself fail a check.", "The distances are means over each shared site's 6 nearest atoms.", "The formation energy is relative to hcp Hf, ω-Ti (lower in r²SCAN+rVV10 than its usual form) and trigonal Se.", "Our list of phases has no other structure of this formula, so none was compared."], "caution": "Some of these results are doubtful; see the notes after them.", "structure": {"cell": {"a": 3.606, "c": 6.105}, "sites": [[{"Hf": 0.259, "Ti": 0.741}, "1a", 0, 0, 0], ["Se", "2d", "1/3", "2/3", 0.2502]], "relaxed_in": "r²SCAN+rVV10", "starting_structure": "one between the relaxed HfSe2 and TiSe2, both begun in the structure of HfSe2, which is a calculated one from the Materials Project"}, "values": {"band_gap_eV": 0.34, "band_gap_with_spin_orbit_eV": null, "gap_type": "indirect", "valence_top_at": "Γ", "conduction_bottom_at": "L", "least_direct_gap_eV": 0.92, "bowing_at_this_x_eV": null, "end_members_gaps_in_this_structure_eV": {"HfSe2": 1.16}, "mixing_energy_meV_per_atom": 10.3, "interaction_parameter_eV_per_shared_site": 0.161, "formation_energy_eV_per_atom": -1.356, "density_g_per_cm3": 5.79, "volume_Å3_per_atom": 22.92, "volume_above_vegards_law_percent": 0.3, "mean_nearest_neighbour_distances_Å": {"Hf–Se": 2.64, "Ti–Se": 2.56}}, "ground_state": {"method": "r²SCAN+rVV10", "program": "dft", "energy_above_hull_meV_per_atom": 10}, "notes_on_the_results": {"notes": ["The valence top is the mean of levels that lie up to 0.29 eV apart in this cell.", "The gap with spin–orbit coupling has no value, since the coupling may have inverted r²SCAN+rVV10's bands, whose gap is 0.00 eV without it. Taken as it stands, the coupling's change of −0.10 eV would give 0.24 eV.", "The bowing has no value, since TiSe2 has no gap in this structure.", "By a learned potential, TiSe2 would distort in this structure and gain 1 meV per atom. Its energy and volume leave that out, while the alloy's cell was free to distort, so the mixing energy may be too low, and the departure from Vegard's law may be the distortion's.", "The structure is the supercell's average, in HfSe2's symmetry, and the atoms lie up to 0.12 Å from its sites. A learned potential took the relaxation's first steps, and DFT finished it."], "on_the_method": {"known_error": "In our tests on 27 semiconductors to which it gave under 1 eV, HSE06 missed the measured gap by 0.2 eV on average."}}, "run_times": {"this_property": ["r²SCAN+rVV10 single point, 9 runs (3 atoms): from 4 s (196 k-points) to 8 s (576 k-points, spin-polarised, light settings) on 4 vCPUs, summing to 56 s.", "r²SCAN+rVV10 relaxation, 3 runs (3 atoms): from 11 s (288 k-points, 7 steps) to 17 s (600 k-points, 3 steps) on 4 vCPUs, summing to 42 s.", "r²SCAN+rVV10 relaxation, 2 runs: 11 s (3 atoms, 3,600 k-points, 6 steps) and 3.2 min (81 atoms, 2×2×2 k-mesh, 8 steps) on 16 vCPUs (AMD EPYC).", "r²SCAN+rVV10 single point with band energies, 6 runs (3 atoms): from 5 s (27 k-points, bands at 3 k-points) to 12 s (320 k-points, bands at 207 k-points) on 4 vCPUs, summing to 48 s.", "r²SCAN+rVV10 single point with band energies, 2 runs: 8 s (3 atoms, 847 k-points, bands at 1,356 k-points) and 71 s (81 atoms, 1 k-point, bands at 7 k-points) on 16 vCPUs (AMD EPYC).", "r²SCAN+rVV10+SOC single point with band energies, 2 runs (3 atoms): 5 s (196 k-points, bands at 10 k-points) and 8 s (27 k-points, bands at 3 k-points) on 4 vCPUs (AMD EPYC).", "r²SCAN+rVV10+SOC single point with band energies, 2 runs: 3 s (3 atoms, 196 k-points, with a search for the band edges over many further k-points) and 2.1 min (81 atoms, 1 k-point, bands at 2 k-points) on 16 vCPUs (AMD EPYC).", "The learned potential PET-MAD, first guess at the structure, which DFT may not use (3 atoms): 13 s on 4 vCPUs (AMD EPYC).", "The learned potential PET-MAD, relaxations of the shaken end members, with the choice of their supercell (81 atoms): 65 s on 4 vCPUs (Intel Xeon).", "HSE06 single point with band energies, 2 runs (3 atoms, bands at 3 k-points): 12 s (27 k-points) and 16 s (243 k-points) on 16 vCPUs (AMD EPYC).", "HSE06 single point with band energies (3 atoms, 288 k-points, bands at 3 k-points): 50 s on 16 vCPUs (AMD EPYC).", "icet and the learned potential PET-MAD, search for a special quasirandom structure, and its relaxation to start DFT from (81 atoms): 60 s on 4 vCPUs (Intel Xeon).", "HSE06 single point with unfolded bands (81 atoms, 1 k-point, bands at 3 k-points): 33 min on 32 vCPUs (AMD EPYC).", "Together these used 20 vCPU-hours.", "Of these, the runs added for a random alloy's supercell (methods run: r²SCAN+rVV10, a learned potential, HSE06, r²SCAN+rVV10+SOC) used 20 vCPU-hours.", "A calculation may also rest on runs that weren't added for it.", "Its runs, timed or not, include those on its pure end members."]}}